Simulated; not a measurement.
{"series": "Metals at charge +1 in amorphous ZrO₂", "what_changes": "the metal", "about": "These values are gathered from the members' own records, and the series may have further members that aren't given here. A pair of members is compared in the methods that have both. The methods disagree on it if two put it in opposite orders, each by more than any stated margin, and it's otherwise too close to tell if one is within that margin. Signs are counted likewise. A percentage is null where the mean size is within the margin. Agreement between methods doesn't show that they're right.", "quantities": [{"quantity": "the barrier to moving 10 Å from the lowest site, in eV", "methods_and_checks": ["Plane-wave PAW DFT, at Γ, as means over one to four periodic amorphous cells. The cells were quenched by a learned potential, or built by bond switching with an assumed chemistry and annealed by one, and then relaxed by DFT. r²SCAN found the structures. The other methods are single points at its lowest sites and its one or two highest tops, and may themselves prefer others. DD-PBE0 is PBE0 with 1/ε∞ of exact exchange. The guest is one added atom, and a charge is the whole cell's. The barriers missed their check, as singly charged ions' barriers in SiO₂ and As₂Se₃ were about a quarter too low, and most other films and charges are unchecked. Cells scatter by about 20%, and barriers over 2.8 eV are usually too high, as lower chains are missed."], "members": [{"member": "Li", "r²SCAN": 2.28, "HSE06": 2.26, "DD-PBE0": 2.26}, {"member": "Na", "note": "Some have doubts on their state or path.", "r²SCAN+rVV10": 3.09, "PBEsol": 2.88}, {"member": "K", "note": "Some have doubts on their state or path.", "r²SCAN": 3.73, "r²SCAN+rVV10": 3.75, "PBEsol": 3.43, "HSE06": 3.6, "DD-PBE0": 3.62}, {"member": "Ti", "note": "Some have doubts on their state or path.", "r²SCAN": 3.44, "r²SCAN+rVV10": 3.49, "PBEsol": 3.06, "HSE06": 3.31, "DD-PBE0": 3.33}, {"member": "Co", "r²SCAN": 2.11, "r²SCAN+rVV10": 2.13, "PBEsol": 1.78}, {"member": "Cu", "r²SCAN+rVV10": 2.11, "PBEsol": 1.85, "HSE06": 2.12, "DD-PBE0": 2.12}, {"member": "Rb", "note": "Some have doubts on their state or path.", "r²SCAN": 5.07, "r²SCAN+rVV10": 5.08, "PBEsol": 4.66, "HSE06": 5.0, "DD-PBE0": 5.0}, {"member": "Rh", "note": "Some have doubts on their state or path.", "r²SCAN": 2.68, "r²SCAN+rVV10": 2.7, "HSE06": 2.61}, {"member": "Pd", "r²SCAN": 2.53, "r²SCAN+rVV10": 2.52, "PBEsol": 2.21, "HSE06": 2.61, "DD-PBE0": 2.6}, {"member": "Ag", "r²SCAN": 3.0, "r²SCAN+rVV10": 3.0, "PBEsol": 2.65, "HSE06": 3.0, "DD-PBE0": 3.0}, {"member": "Cs", "note": "Some have doubts on their state or path.", "r²SCAN": 5.49, "r²SCAN+rVV10": 5.46, "PBEsol": 5.01, "HSE06": 5.69, "DD-PBE0": 5.64}, {"member": "Ta", "note": "Some have doubts on their state or path.", "r²SCAN+rVV10": 4.49, "PBEsol": 4.21, "HSE06": 4.54, "DD-PBE0": 4.53}, {"member": "Ir", "note": "Some have doubts on their state or path.", "r²SCAN": 3.38, "r²SCAN+rVV10": 3.4}, {"member": "Au", "note": "Some have doubts on their state or path.", "r²SCAN": 3.0, "r²SCAN+rVV10": 3.0, "PBEsol": 2.72, "HSE06": 2.99, "DD-PBE0": 2.97}, {"member": "Tl", "r²SCAN": 4.37, "r²SCAN+rVV10": 4.37, "PBEsol": 4.07, "DD-PBE0": 4.46}]}]}